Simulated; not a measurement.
{"property": "binding of a point defect to a dislocation", "host": "ZnO", "host_structure": "wurtzite", "dislocation": "threading mixed (a+c) dislocation", "burgers_vector": "1/3⟨11-23⟩, 6.13 Å long", "line": "[0001]", "glide_plane": "{1-100}", "form": "a bonding from a further search", "defect": "Sn in place of Zn", "series": ["Substitutes for Zn, and its vacancy, at the threading mixed (a+c) dislocation in ZnO, by defect", "Sn in place of Zn at the dislocations of ZnO, by dislocation"], "definition": "The defect's energy in the perfect crystal less that at its best place found at the core, each over the same cell without it, so that a positive value means attraction. The defect is defined by the atoms added and removed, and may take any shape. The main value has the Fermi level at the middle of each method's own gap, and on each side the charge that HSE06 makes stable there, among those found. The cores' own bands keep their filling.", "cell": "A periodic cell of 672 atoms, 10.4 Å long along the line, has two straight dislocations of opposite sign. Each lies 17 Å from the nearest other, and the cell was strained to cancel its mean stress, except along the line. One dislocation takes the defect.", "method": "Plane-wave PAW DFT in our DFT code, at 0 K, with no vibrations or spin–orbit coupling. Every run has a cutoff of 330 eV (the middle of its fade, and below the program's default for many elements) and Gaussian smearing of 0.01 eV. r²SCAN relaxed the structures, at its own lattice. The values in HSE06 and a dielectric-dependent r²SCAN hybrid (23.0% exact exchange, which is 1/ε∞ in r²SCAN) are single points on those. Each supercell's energy follows our DFT code's search for lower electronic states, magnetic ones included. The reference is a perfect supercell of 672 atoms with the same length along the line. Forces are under 0.02 eV/Å, at the k-point (¼, ¼, ¼). Charged cells have Kumagai and Oba's correction, with r²SCAN's static permittivity (a mean of 9.1), and the two cells are aligned by the potential at the atoms farthest from the cores. A charge counts only where our own test finds its carriers bound to the defect, and not spread through the cell or along a core. A carrier that only a hybrid's own relaxation would trap is missed.", "search": "At the core the learned potential PET-MAD made 65 relaxations, from unlike sites and from random leaps. At each charge of the main search another learned potential relaxed 45 starts. DFT relaxed 19 structures: the lowest of those and some sites picked for their strain or bonding, and at other charges its own lowest and some with a bond opened. The perfect crystal was searched likewise, with 8 in DFT.", "known_errors": "This kind of calculation missed its small check against measurements. In Si, r²SCAN binds neutral O 44% and neutral B 90% more strongly than measured, and neutral Au 53% more weakly, though measurements average over sites. A weaker check of sites, mostly against images of nitride alloys, passed with 9 of 10: in eight cases in GaN, AlN and diamond (four from one experiment) r²SCAN puts the solute on the observed side of the core, as its size alone would, and in GaN it picks the dislocation that gathers more Al, but not the one that gathers more Mg. Binding energies in other hosts, and the charge levels, are unchecked. In 15 repeats, a cell with 1.8 times the atoms changed r²SCAN's binding by 0.025 eV (3%) on average, and by up to 0.08 eV (20%) for a charged dopant in GaAs. In 5, a longer line changed it by 0.016 eV (1%) on average. In 29 random cases, two searches from different seeds, one twice as wide and neither with exchanges of atoms, gave main values within 0.05 eV in 25. For a vacancy and an interstitial in SiC they differed by 0.6 and 0.7 eV (19 and 66%). In 6 cases the energy at some charge differed by over 0.1 eV, so the other charges and the levels are less sure. On 67 bindings in 14 semiconductors, r²SCAN in VASP differed by 0.024 eV (2%) on average, and at most by 0.18 eV (43%), for Cu in InP. That leaves out five in which VASP ended in another spin state, and those in which it gave no value. In 58 tests of r²SCAN, PBEsol and RPBE on small cells, these settings gave forces within 0.5% of those at 600 eV with the default cores.", "charge": {"at_the_core": 2, "in_the_perfect_crystal": 2}, "binding_energy_eV": {"r²SCAN": 1.22, "HSE06": 1.26, "dielectric-dependent r²SCAN hybrid": 1.27}, "second_code": {"about": "r²SCAN single points on the same structures and k-points, in VASP at 520 eV with its own PAW files and from the same starting moments, with the charge +2 on both sides.", "binding_eV": {"VASP": 1.37, "our DFT code": 1.22}}, "by_charge": {"+2": {"r²SCAN at the core": "5 O at 2.00–2.11 Å, 0.0 μB", "r²SCAN in the perfect crystal": "4 O at 1.97–1.99 Å, 0.0 μB", "binding_eV": {"r²SCAN": 1.22, "HSE06": 1.26}}, "+1": {"r²SCAN at the core": "4 O at 1.99–2.47 Å, 1.0 μB, and metastable, as freeing carriers to a band gains 0.79 eV", "r²SCAN in the perfect crystal": "4 O at 2.01–2.02 Å, 1.0 μB"}, "0": {"r²SCAN at the core": "5 O at 2.01–2.42 Å, 0.0 μB, and metastable, as freeing carriers to a band gains 0.30 eV", "r²SCAN in the perfect crystal": "4 O at 2.03–2.04 Å, 0.0 μB, and metastable, as freeing carriers to a band gains 0.22 eV"}, "−2": {"r²SCAN at the core": "leaves electrons in a band", "r²SCAN in the perfect crystal": "leaves electrons in a band"}}, "charge_levels": {"about": "Transitions between the charges that count, in eV above the perfect crystal's valence edge, so with no shallow, hydrogen-like ones. HSE06 has only the charges that r²SCAN makes stable in or near its gap, at the core or in the crystal. The core's are given only within the window in which the clean core stays neutral, as judged by the clean array's bands and by opening or forming a bond to trap two carriers, with like trials of one. Here it's narrowed by a deeper trap, which separate runs found by relaxing a guest's charged form without the guest.", "r²SCAN": {"crystal's_gap": 1.26, "in_the_perfect_crystal": "none found", "window": [0.11, 1.19], "at_the_core": "none found", "binding_eV_with_the_Fermi_level_at_the_window's_ends": [1.22, 1.22]}, "HSE06": {"crystal's_gap": 2.54, "in_the_perfect_crystal": {"+2/+1": 2.29}, "window": [0.33, 2.45], "at_the_core": {"+2/0": 2.31}, "binding_eV_with_the_Fermi_level_at_the_window's_ends": [1.26, 1.38]}}, "by_place": {"about": "r²SCAN's binding at each unlike place that it relaxed, with the charge 0 there and in the perfect crystal. It leaves out 4 where the defect didn't hold that charge or the other dislocation changed, which may be lower.", "columns": ["x from the core's middle (Å)", "y", "the clean site's volume (% over the crystal's)", "nearest atoms", "binding (eV)"], "rows": [[-0.8, -4.1, 5.1, "5 O at 2.01–2.42 Å"], [0.4, 3.0, 5.8, "3 O at 2.03–2.12 Å", 1.06], [0.4, -5.0, 7.2, "3 O at 2.06–2.13 Å", 1.01], [8.5, -10.0, 0.2, "4 O at 2.02–2.03 Å", 0.09, "between the dislocations"]]}, "structures_in_r²SCAN": {"about": "Of the main states. Atoms are given in Å from the guest, with z along the line, and at the core y normal to {1-100}. The crystal's nearest neighbours are 1.97 Å apart. A Löwdin charge depends on its basis, and suits only a comparison of the two places.", "clean_core": {"period_ang": 5.21, "in_5.21_ang_of_line": {"rings_of_3_4_5_or_7_atoms": {"4": 2}, "atoms_without_their_four_usual_neighbours": {"Zn bonded to 3 O": 1, "Zn bonded to 5 O": 1}}, "shortest_and_longest_bonds_ang": {"Zn–O": [1.88, 2.33]}, "least_and_greatest_bond_angle_deg": [82, 165]}, "at_the_core": {"ang_from_the_core's_middle": 1.0, "side": "the extra half-plane's (compressed)", "clean_site's_Voronoi_volume_percent_over_the_crystal's": -8.4, "clean_site's_neighbours": {"O": 5}, "electron's_potential_energy_at_the_clean_site_over_the_far_atoms'_eV": 0.15, "nearest_atoms": "5 O at 2.00–2.11 Å", "ang_off_its_site": 0.12, "host_atoms_that_moved_over_0.3_bonds": 0, "Lowdin_charge_e": 1.56, "moment_added_to_the_cell_muB": 0.0, "charge_correction_eV": 0.22, "atoms": ["Sn 0.00 0.00 0.00", "O -0.15 -0.20 1.98", "O -1.79 0.42 -0.81", "O 1.87 -0.30 -0.73", "O -0.15 -2.01 -0.52", "O 0.56 2.01 0.34", "Zn 1.76 -2.36 -0.19", "O -0.11 -0.18 -3.11", "Zn 0.83 2.66 -1.45", "Zn -1.94 0.55 2.48", "O 1.62 -2.19 1.76", "Zn 1.91 -0.43 2.60", "Zn -0.10 -2.12 -2.56", "Zn 1.85 -0.31 -2.77", "Zn -2.30 2.35 -0.63", "O -2.38 2.12 1.33", "Zn -3.41 -0.57 0.02", "Zn -1.89 0.55 -2.86", "Zn -0.09 -2.14 2.77"]}, "in_the_perfect_crystal": {"nearest_atoms": "4 O at 1.97–1.99 Å", "ang_off_its_site": 0.04, "host_atoms_that_moved_over_0.3_bonds": 0, "Lowdin_charge_e": 1.56, "moment_added_to_the_cell_muB": 0.0, "charge_correction_eV": 0.23, "atoms": ["Sn 0.00 0.00 0.00", "O -1.63 -0.94 -0.60", "O 1.63 -0.94 -0.60", "O 0.00 1.88 -0.60", "O 0.00 0.00 1.99", "O 0.00 0.00 -3.10", "Zn 1.67 -0.97 -2.68", "Zn -1.67 -0.97 -2.68", "Zn 0.00 1.93 -2.68", "Zn 1.70 -0.98 2.71", "Zn -1.70 -0.98 2.71", "Zn 0.00 1.96 2.71", "Zn -1.70 2.89 0.04", "Zn 1.66 -2.92 0.04", "Zn -3.36 0.03 0.04", "Zn 3.36 0.03 0.04", "Zn -1.66 -2.92 0.04", "Zn 1.70 2.90 0.04"]}}, "run_times": ["r²SCAN relaxation of the host alone in the dipole's cell, with a search for lower electronic states, in our DFT code (672 atoms): 1,126 s on 32 vCPUs (AMD EPYC).", "a search of a defect's sites and shapes, with the learned potential PET-MAD, 2 runs (672 atoms): 318 to 400 s each on 16 vCPUs (AMD EPYC).", "r²SCAN relaxation of the defect in the dipole's cell, with a search for lower electronic states, in our DFT code, 19 runs (672 atoms): 39 to 137 s each on one H100.", "relaxations with a learned potential, and not DFT, 8 runs (672 atoms): 6 to 16 s each on one shared H100.", "r²SCAN relaxation of the host after the guest has left, in the dipole's cell, with a search for lower electronic states, in our DFT code (672 atoms): 45 s on one H100.", "HSE06 single point of the defect in the dipole's cell, with a search for lower electronic states, in our DFT code, 2 runs (672 atoms): 85 to 92 s each on one H100.", "HSE06 single point of the host alone in the dipole's cell, with a search for lower electronic states, in our DFT code (672 atoms): 87 s on one H100.", "r²SCAN relaxation of carriers that the clean core traps, in the dipole's cell, with a search for lower electronic states, in our DFT code, 6 runs (672 atoms): 1,038 to 6,710 s each on 32 vCPUs (AMD EPYC, Intel Xeon).", "dielectric-dependent r²SCAN hybrid single point of the defect in the dipole's cell, with a search for lower electronic states, in our DFT code (672 atoms): 111 s on one H100.", "dielectric-dependent r²SCAN hybrid single point of the host alone in the dipole's cell, with a search for lower electronic states, in our DFT code (672 atoms): 110 s on one H100.", "r²SCAN relaxation of the host alone in the perfect supercell, with a search for lower electronic states, in our DFT code (672 atoms): 620 s on 32 vCPUs (AMD EPYC).", "r²SCAN relaxation of the defect in the perfect supercell, with a search for lower electronic states, in our DFT code, 8 runs (672 atoms): 39 to 77 s each on one H100.", "HSE06 single point of the defect in the perfect supercell, with a search for lower electronic states, in our DFT code, 3 runs (672 atoms): 84 to 196 s each on one H100.", "HSE06 single point of the host alone in the perfect supercell, with a search for lower electronic states, in our DFT code (672 atoms): 86 s on one H200.", "dielectric-dependent r²SCAN hybrid single point of the defect in the perfect supercell, with a search for lower electronic states, in our DFT code (672 atoms): 108 s on one H100.", "dielectric-dependent r²SCAN hybrid single point of the host alone in the perfect supercell, with a search for lower electronic states, in our DFT code (672 atoms): 106 s on one H200."]}